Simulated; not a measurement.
{"material": "amorphous Ge₁₇Sn₁₄Se₆₉", "nominal_atomic_percent": {"Ge": 17.0, "Se": 69.0, "Sn": 14.0}, "how_its_cells_were_made": "A learned potential (a NEP) cooled 6 melts of about 100 atoms (starting temperature 1200 K) at 0.7 K/ps, under 0.3 GPa, and another, PET-MAD, annealed them. VASP, in r²SCAN+rVV10 without spin, then relaxed each glass's atoms and volume at 0 K. The melts were cooled under a load, which was chosen to bring six trial glasses near their measured densities. So fast a quench leaves more disorder than a real glass has, and the composition may really crystallise or unmix.", "cell": "Number 1 of 6. One cell's values scatter about the glass's.", "atoms_in_the_cell": {"Ge": 17, "Se": 69, "Sn": 14}, "structure": {"method": "A learned potential's quench, last relaxed in r²SCAN+rVV10 by our DFT code.", "cubic_cell_side_angstrom": 14.453, "positions_angstrom": {"Ge": [[5.61, 7.54, 3.57], [9.25, 4.83, 1.42], [13.23, 6.68, 10.81], [4.36, 10.59, 12.62], [13.26, 13.07, 0.39], [4.56, 4.06, 10.01], [14.13, 13.66, 10.7], [2.57, 2.76, 13.05], [11.6, 6.5, 2.64], [10.27, 5.58, 9.02], [1.79, 11.47, 8.14], [3.46, 5.04, 7.24], [8.79, 3.22, 7.74], [8.11, 0.37, 0.86], [13.7, 1.49, 13.34], [5.38, 13.41, 0.12], [7.05, 10.28, 5.73]], "Se": [[2.88, 0.96, 11.44], [2.56, 2.57, 0.95], [0.33, 3.57, 12.97], [3.38, 13.48, 5.42], [6.31, 6.29, 5.45], [2.58, 6.88, 14.45], [1.98, 10.47, 12.62], [9.22, 8.92, 13.63], [5.39, 9.27, 10.94], [5.21, 12.69, 4.09], [6.74, 2.08, 8.1], [7.62, 3.45, 2.58], [12.85, 0.89, 1.03], [2.22, 9.16, 8.51], [7.17, 12.63, 5.43], [7.39, 12.53, 1.03], [13.28, 0.53, 4.74], [0.37, 5.56, 2.68], [14.1, 9.65, 6.62], [12.84, 3.63, 5.97], [14.09, 11.9, 9.11], [5.05, 9.64, 6.85], [2.25, 2.61, 4.84], [5.14, 9.83, 0.28], [8.88, 9.34, 6.92], [6.02, 1.3, 0.04], [5.08, 12.83, 12.29], [9.89, 3.38, 9.83], [8.46, 4.77, 13.62], [1.5, 6.25, 6.69], [12.14, 5.54, 12.58], [9.12, 5.46, 6.96], [6.99, 9.46, 3.51], [10.8, 0.48, 7.91], [6.38, 2.6, 10.34], [3.43, 13.29, 1.34], [4.1, 4.45, 12.35], [0.49, 13.81, 13.12], [3.0, 3.09, 8.54], [8.72, 1.4, 2.92], [12.56, 6.03, 8.64], [4.87, 6.12, 8.85], [1.12, 6.22, 10.91], [13.15, 9.04, 11.08], [11.78, 11.7, 13.61], [10.77, 12.9, 6.77], [12.21, 6.91, 4.84], [3.33, 8.04, 3.7], [3.44, 12.76, 9.22], [9.77, 0.72, 13.71], [10.02, 10.75, 2.8], [11.77, 14.01, 10.94], [12.41, 10.36, 5.11], [0.09, 11.83, 1.94], [9.94, 1.87, 6.18], [0.96, 1.14, 10.09], [14.01, 2.63, 7.74], [6.19, 6.29, 1.64], [9.07, 7.22, 10.25], [1.82, 11.66, 5.75], [12.91, 7.94, 1.16], [8.55, 0.16, 11.78], [12.17, 1.82, 11.56], [10.55, 11.08, 10.49], [7.26, 12.65, 9.24], [11.53, 4.25, 1.79], [4.76, 4.49, 5.29], [9.3, 6.96, 2.47], [10.84, 12.96, 2.72]], "Sn": [[1.21, 8.78, 10.83], [14.28, 8.41, 4.05], [0.57, 4.52, 4.99], [9.4, 11.41, 8.33], [8.27, 11.9, 11.88], [0.94, 0.77, 6.4], [5.2, 7.16, 13.77], [5.28, 10.99, 8.98], [11.13, 9.74, 0.7], [2.57, 9.24, 1.34], [13.13, 12.62, 3.99], [3.04, 5.36, 2.24], [9.85, 6.66, 12.6], [4.38, 1.22, 2.42]]}}, "density": {"method": "The volume that VASP's r²SCAN+rVV10 gave after the learned potential's quench.", "known_error": "It was about 4% under the measured density in 32 chalcogenide glasses and films.", "g_per_cm3": 4.59}, "thermal_conductivity": {"method": "Calculated by the harmonic theory of Allen and Feldman, in r²SCAN+rVV10 without spin, by our plane-wave PAW DFT code. That relaxed the cell's atoms again at its volume, to 0.003 eV/Å, and found its force constants by perturbation theory, at 300 eV and Γ. They were interpolated to 4×4×4 wavevectors, with the long-ranged forces of the Born charges. A mode's diffusivity sums its couplings to the others by the heat flux, and we gave that sum's delta function a Gaussian's standard deviation of 0.37 meV, which is four spacings of the lower half of the modes. The modes have Bose–Einstein statistics, and the structure is frozen at every temperature. Anharmonicity, the long free paths of sound waves, any electrons' heat and a film's interfaces are left out.", "known_error": "It usually reads low, and it failed its check on changes. For about 35 chalcogenide glasses and films at room temperature, it gave a median of about 0.75 of the measured value, and 0.6 to 1.15 for eight in ten. Most bulk selenides read about 0.7, as did Ge₂Sb₂Te₅, the best-measured film, while one laboratory's films and two Te-rich glasses mostly read high. It followed the changes among bulk Ge–Ga–Se glasses, but among like tellurides it did worse than assuming none. Other temperatures are unchecked, and many such glasses soften or crystallise below 600 K.", "at_300_k_w_per_m_k": 0.143, "along_x_y_and_z_at_300_k_w_per_m_k": [0.15, 0.139, 0.141], "by_temperature_w_per_m_k": {"100 K": 0.131, "150 K": 0.138, "200 K": 0.141, "250 K": 0.142, "300 K": 0.143, "400 K": 0.144, "500 K": 0.144, "600 K": 0.145}}, "dielectric_response": {"method": "Perturbation theory in r²SCAN+rVV10 by our DFT code, on one shifted k-point, with the ions' part from the harmonic modes at Γ. One soft mode can dominate that part in a cell.", "known_error": "These weren't checked against measurements, and defect levels in a quenched cell's gap can inflate them. In 99 chalcogenide cells the electronic constant was a median 6% above that of a method in VASP, and the static one 9%.", "electronic_dielectric_constant": 7.7, "static_dielectric_constant": 12.5, "mean_born_charges_e": {"Ge": 2.53, "Se": -1.18, "Sn": 2.75}}, "run_times": ["r²SCAN+rVV10 relaxation, perturbation theory with a field and Allen–Feldman sums in our DFT code (100 atoms): 1,069 s on 16 vCPUs (AMD EPYC)."]}